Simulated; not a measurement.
{"material": "Ni(001) on ZnAl₂O₄(001) (spinel structure)", "family": "metal films on oxides and halides", "design": {"metal": "Ni(001)", "substrate": "ZnAl2O4(001)"}, "interface": "Ni(001) on ZnAl₂O₄(001) (spinel structure)", "metal_structure": "fcc", "model": "A clean film on a clean face, at 0 K. It is strained to a common cell with at least six of its atoms to a layer, and never to a smaller one or a multiple of that, even where the two lattices match, so it usually meets the face at many different sites. The work of adhesion is the work to part them, or twice the metal's surface energy if that is less. The contact angle follows from it by the Young–Dupré equation.", "method": "r²SCAN+rVV10 with PAW at 450 eV, in the DFT code. The learned potential PET-MAD searched for the face's reconstruction and the film's placing, and DFT relaxed the lowest that it found, with the ceramic's lower half held and the film's outer layers rigid. There is no dipole correction. Each material's crystal and surface energy, and an insulator's band edges, were calculated once beforehand, and aren't among this design's timed runs.", "check_against_measurements": {"summary": "The work of adhesion was compared with published wetting, mostly read at second hand (Harding 1970, Ogino 1973, Li 1992, Gladkikh 2015, and others). Nearly all is of liquid drops, whose works were divided by 0.78, the median ratio of the liquids' measured tensions to the calculated surface energies. On 46 pairs, changes were 0.73 J/m² off, against 0.84 for predicting none, but changes of substrate alone were no better than predicting none, and Fe, Co and Ni on silica came out about 1 J/m² too low. So the least change is supported only for a change of metal. A single contact angle, fitted to all pairs, does better, at 0.60. Pairs that reacted in the laboratory were left out, though some are allowed here, such as Ti on MgO. The angle was not scored, and the height and the barrier are unchecked. Three pairs that were found later, on Y₂O₃ and BaTiO₃, were missed by 0.4 to 0.6 J/m², and leave those figures nearly as they are. Only 16 of the listed crystals were compared, so the rest are unchecked, as are films of Sb, Bi and compounds.", "properties": {"work of adhesion": {"bar": "missed, with an error in a change of 0.73 J/m² where at most 0.45 was allowed, and 73% of signs right where 80% were needed", "least_change_taken_as_resolved": "0.8 J/m²"}}, "failed": {"a work of adhesion's change between two substrates": "an error in a change of 0.68 J/m², against a bar of 0.45 and 0.60 for predicting no change"}}, "known_limit": "The work to part is the strained film's, while the metal's surface energy is the unstrained one. The contact angle, the cap on the work of adhesion and any interface energy therefore mix the two, and may be biased where the strain changes the film's area by over 5%, as it does in this cell. The size of that bias wasn't calculated.", "warnings": ["This face is polar, so half of its outermost plane was moved to the slab's other side. A real one may be compensated otherwise.", "The pair was screened for reactions by a potential with no spin, which can miss this metal's."], "work_of_adhesion_J_per_m2": 1.33, "work_to_part_J_per_m2": 1.33, "work_to_part_before_sides_relax_J_per_m2": 1.65, "work_to_part_by_PET_MAD_J_per_m2": 0.94, "given_back_as_sides_relax_J_per_m2": {"film": 0.11, "ceramic": 0.21}, "contact_angle_degrees": 123, "metal_surface_energy_J_per_m2": 2.91, "ceramic_surface_energy_mean_of_both_faces_J_per_m2": 1.85, "first_layer_above_highest_ceramic_atom_angstrom": 2.12, "first_layer_to_nearest_ceramic_atom": {"Ni–Zn": {"least_angstrom": 2.47, "mean_angstrom": 3.21, "film_atoms": 10, "film_atoms_near_the_least": 4, "near_means_within_angstrom": 0.35}, "Ni–O": {"least_angstrom": 2.05, "mean_angstrom": 2.56, "film_atoms": 10, "film_atoms_near_the_least": 4, "near_means_within_angstrom": 0.35}, "Ni–Al": {"least_angstrom": 2.66, "mean_angstrom": 2.99, "film_atoms": 10, "film_atoms_near_the_least": 6, "near_means_within_angstrom": 0.35}}, "in_the_top_angstrom_of_a_cell_of_the_bare_face": "8 O, 2 Zn and 4 Al", "area_angstrom2": 65.0, "film_principal_strains": [0.0401, 0.0401], "angle_as_laid_between_film_shortest_in_plane_bond_and_face_shortest_repeat_degrees": 18.4, "k_mesh": [3, 3, 1], "electron_barrier_with_HSE06_edges_eV": 2.67, "ceramic_HSE06_gap_on_its_mesh_eV": 6.05, "barrier_range_over_the_middle_atoms_eV": 0.69, "barrier_definition": "The bulk's HSE06 conduction edge, lined up on the electrostatic potential at the slab's middle atoms, less the slab's r²SCAN+rVV10 Fermi level. The range is the span of those atoms' line-ups. That span is between single sites of a thin, relaxed slab, and isn't the mean's error. In 173 test designs the innermost atoms alone moved the mean by at most about 0.25 eV.", "bulk_HSE06_and_r2SCAN_edges_seconds_on_16_CPUs": 11, "structure_relaxed_by_PET_MAD": {"cell_angstrom": [[5.701, 5.701, 0.0], [-5.701, 5.701, 0.0], [0.0, 0.0, 24.458]], "elements": ["Zn", "O", "O", "O", "O", "Al", "Al", "Al", "Al", "O", "O", "O", "O", "Zn", "Zn", "O", "O", "O", "O", "Al", "Al", "Al", "Al", "O", "O", "O", "O", "Zn", "Zn", "O", "O", "O", "O", "Al", "Al", "Al", "Al", "O", "O", "O", "O", "Zn", "Zn", "O", "O", "O", "O", "Al", "Al", "Al", "Al", "O", "O", "O", "O", "Zn", "Ni", "Ni", "Ni", "Ni", "Ni", "Ni", "Ni", "Ni", "Ni", "Ni", "Ni", "Ni", "Ni", "Ni", "Ni", "Ni", "Ni", "Ni", "Ni", "Ni", "Ni", "Ni", "Ni", "Ni", "Ni", "Ni", "Ni", "Ni", "Ni", "Ni", "Ni", "Ni", "Ni", "Ni", "Ni", "Ni", "Ni", "Ni", "Ni", "Ni"], "positions_angstrom": [[-1.383, 1.423, 5.756], [-0.003, 11.272, 5.501], [0.003, 5.433, 5.569], [-0.006, 8.817, 5.57], [0.001, 2.979, 5.5], [-1.391, 9.946, 5.832], [-1.383, 4.301, 5.815], [1.389, 4.306, 5.831], [1.381, 9.949, 5.815], [2.937, 5.52, 5.778], [-2.939, 5.522, 5.758], [2.761, 3.028, 5.777], [-2.764, 3.028, 5.759], [1.392, 1.43, 5.75], [-0.0, 7.126, 6.504], [1.598, 4.288, 7.665], [-4.108, 4.261, 7.643], [4.101, 4.26, 7.666], [-1.594, 4.288, 7.643], [-2.833, 8.549, 7.783], [2.829, 8.551, 7.751], [2.831, 5.701, 7.784], [-2.83, 5.699, 7.75], [-1.552, 7.122, 7.805], [4.068, 7.128, 7.784], [-4.069, 7.121, 7.783], [1.55, 7.128, 7.806], [-0.0, 9.976, 8.729], [-0.0, 4.276, 8.729], [-2.851, 8.343, 9.697], [2.849, 8.424, 9.639], [-2.848, 5.826, 9.639], [2.85, 5.906, 9.695], [-4.282, 7.117, 9.657], [1.419, 7.131, 9.691], [-1.42, 7.12, 9.692], [-1.419, 1.434, 9.658], [-0.022, 2.69, 9.828], [0.026, 8.398, 9.848], [0.023, 0.158, 9.828], [-0.026, 5.852, 9.848], [2.879, 5.742, 11.791], [-2.848, 4.275, 10.822], [-1.266, 7.2, 11.638], [-1.266, 1.395, 11.627], [1.268, 1.452, 11.626], [1.268, 7.049, 11.637], [0.072, 11.402, 11.7], [-0.035, 5.7, 11.714], [0.04, 8.55, 11.712], [-0.067, 2.847, 11.7], [1.236, 4.226, 11.937], [1.239, 9.948, 11.938], [-1.229, 10.02, 11.941], [-1.233, 4.299, 11.94], [2.825, 2.796, 11.801], [0.019, 7.117, 14.065], [-1.176, 4.803, 13.88], [-2.267, 2.505, 14.047], [2.293, 6.004, 14.166], [-2.257, 8.232, 14.167], [-3.393, 6.027, 14.05], [-4.488, 3.738, 13.878], [1.237, 3.741, 13.879], [-5.679, 7.119, 14.032], [-1.201, 10.503, 13.879], [1.71, 7.748, 15.61], [0.549, 5.37, 15.606], [-0.544, 3.152, 15.584], [-1.647, 0.819, 15.609], [-0.511, 8.869, 15.603], [-1.671, 6.49, 15.611], [-2.832, 4.267, 15.594], [-2.832, 9.969, 15.638], [-4.014, 7.718, 15.611], [-5.119, 5.385, 15.585], [0.02, 7.118, 17.224], [-1.12, 4.838, 17.224], [-2.26, 2.558, 17.224], [2.3, 5.978, 17.224], [-2.26, 8.258, 17.224], [-3.401, 5.978, 17.224], [-4.541, 3.698, 17.224], [1.16, 3.698, 17.224], [-5.681, 7.118, 17.224], [-1.12, 10.539, 17.224], [1.73, 7.688, 18.958], [0.59, 5.408, 18.958], [-0.55, 3.128, 18.958], [-1.69, 0.848, 18.958], [-0.55, 8.828, 18.958], [-1.69, 6.548, 18.958], [-2.83, 4.268, 18.958], [-2.83, 9.969, 18.958], [-3.971, 7.688, 18.958], [-5.111, 5.408, 18.958]]}, "structure_relaxed_by_DFT": {"cell_angstrom": [[5.701, 5.701, 0.0], [-5.701, 5.701, 0.0], [0.0, 0.0, 24.458]], "elements": ["Zn", "O", "O", "O", "O", "Al", "Al", "Al", "Al", "O", "O", "O", "O", "Zn", "Zn", "O", "O", "O", "O", "Al", "Al", "Al", "Al", "O", "O", "O", "O", "Zn", "Zn", "O", "O", "O", "O", "Al", "Al", "Al", "Al", "O", "O", "O", "O", "Zn", "Zn", "O", "O", "O", "O", "Al", "Al", "Al", "Al", "O", "O", "O", "O", "Zn", "Ni", "Ni", "Ni", "Ni", "Ni", "Ni", "Ni", "Ni", "Ni", "Ni", "Ni", "Ni", "Ni", "Ni", "Ni", "Ni", "Ni", "Ni", "Ni", "Ni", "Ni", "Ni", "Ni", "Ni", "Ni", "Ni", "Ni", "Ni", "Ni", "Ni", "Ni", "Ni", "Ni", "Ni", "Ni", "Ni", "Ni", "Ni", "Ni", "Ni"], "positions_angstrom": [[-1.383, 1.423, 5.756], [-0.003, 11.272, 5.501], [0.003, 5.433, 5.569], [-0.006, 8.817, 5.57], [0.001, 2.979, 5.5], [-1.391, 9.946, 5.832], [-1.383, 4.301, 5.815], [1.389, 4.306, 5.831], [1.381, 9.949, 5.815], [2.937, 5.52, 5.778], [-2.939, 5.522, 5.758], [2.761, 3.028, 5.777], [-2.764, 3.028, 5.759], [1.392, 1.43, 5.75], [-0.0, 7.126, 6.504], [1.598, 4.288, 7.665], [-4.108, 4.261, 7.643], [4.101, 4.26, 7.666], [-1.594, 4.288, 7.643], [-2.833, 8.549, 7.783], [2.829, 8.551, 7.751], [2.831, 5.701, 7.784], [-2.83, 5.699, 7.75], [-1.552, 7.122, 7.805], [4.068, 7.128, 7.784], [-4.069, 7.121, 7.783], [1.55, 7.128, 7.806], [0.0, 9.976, 8.729], [0.0, 4.276, 8.729], [-2.851, 8.347, 9.682], [2.848, 8.425, 9.629], [-2.849, 5.826, 9.629], [2.85, 5.903, 9.683], [-4.278, 7.12, 9.661], [1.422, 7.128, 9.693], [-1.424, 7.122, 9.693], [-1.424, 1.43, 9.662], [-0.025, 2.687, 9.804], [0.028, 8.395, 9.826], [0.024, 0.162, 9.806], [-0.028, 5.856, 9.827], [2.872, 5.756, 11.824], [-2.85, 4.275, 10.834], [-1.267, 7.202, 11.607], [-1.265, 1.394, 11.598], [1.263, 1.456, 11.599], [1.265, 7.049, 11.61], [0.067, 11.398, 11.664], [-0.034, 5.696, 11.679], [0.034, 8.555, 11.679], [-0.065, 2.852, 11.662], [1.23, 4.227, 11.924], [1.228, 9.952, 11.924], [-1.226, 10.023, 11.926], [-1.225, 4.297, 11.925], [2.829, 2.79, 11.827], [0.019, 7.121, 14.127], [-1.191, 4.834, 13.909], [-2.248, 2.495, 14.081], [2.285, 6.012, 14.212], [-2.247, 8.234, 14.207], [-3.407, 6.045, 14.086], [-4.475, 3.711, 13.908], [1.269, 3.72, 13.91], [-5.68, 7.119, 14.101], [-1.234, 10.531, 13.912], [1.718, 7.768, 15.663], [0.55, 5.366, 15.657], [-0.542, 3.157, 15.635], [-1.657, 0.823, 15.668], [-0.512, 8.878, 15.654], [-1.678, 6.478, 15.665], [-2.828, 4.27, 15.639], [-2.831, 9.972, 15.698], [-4.001, 7.724, 15.668], [-5.116, 5.386, 15.632], [0.02, 7.122, 17.337], [-1.12, 4.841, 17.337], [-2.26, 2.561, 17.337], [2.3, 5.981, 17.337], [-2.26, 8.262, 17.337], [-3.4, 5.981, 17.337], [-4.54, 3.701, 17.337], [1.16, 3.701, 17.337], [-5.68, 7.122, 17.337], [-1.12, 10.542, 17.337], [1.73, 7.692, 19.07], [0.59, 5.411, 19.07], [-0.55, 3.131, 19.07], [-1.69, 0.851, 19.07], [-0.55, 8.832, 19.07], [-1.69, 6.551, 19.07], [-2.83, 4.271, 19.07], [-2.83, 9.972, 19.07], [-3.97, 7.692, 19.07], [-5.11, 5.411, 19.07]]}, "run_times": ["search of a film's placings with PET-MAD (96 atoms): 82 s on 16 vCPUs (AMD EPYC).", "r²SCAN+rVV10 relaxation of a slab, 5 runs (40 to 96 atoms): 39 to 1,035 s each on 16 vCPUs (AMD EPYC).", "r²SCAN+rVV10 levels of a slab (96 atoms): 576 s on 16 vCPUs (Intel Xeon)."]}